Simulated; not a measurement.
{"formula": "Er7C2NI12", "space_group": "P-1", "property": "Bader charges", "method": {"name": "r²SCAN+rVV10, with Bader's analysis of the density", "program": "our DFT code", "known_error": "In our tests on ten compounds of lanthanides with 4f in the core, our DFT code's charge on the lanthanide was 0.03 to 0.08 e higher than VASP's, and no other element's differed by more."}, "notes": ["Sites are numbered by element in the order of the structure's list, and are given only where an element's atoms differ by 0.05 e or more.", "A Bader charge is not an oxidation state: in a salt it's usually smaller, and in an alloy it also counts how the atoms share the space.", "Our own script averages the atoms' charges, and gives any maximum of the density on a bond between two like atoms of a non-metal or metalloid to those atoms.", "The values leave out spin–orbit coupling.", "The remaining notes are on the crystal's structure and ground state.", "Er is calculated as trivalent, with its 4f electrons held in the core, so their moment and levels are left out. Its PAW file is pslibrary's, regenerated with an added f projector that was set by agreement with VASP.", "The gap of a halide in r²SCAN+rVV10 is typically 25 to 35% too narrow, by our tests.", "The ground state's values with spin–orbit coupling are our DFT code's without it, plus the changes that VASP finds in r²SCAN, since our DFT code can't add it with our PAW files that hold 4f electrons in the core."], "values": {"mean_charges_e": {"Er": 1.83, "C": -1.5, "N": -1.77, "I": -0.67}, "charges_of_unlike_sites_e": {"Er1": 1.84, "Er2": 1.81, "Er3": 1.95, "Er4": 1.8, "Er5": 1.85, "Er6": 1.8, "Er7": 1.79, "I1": -0.67, "I2": -0.64, "I3": -0.68, "I4": -0.64, "I5": -0.69, "I6": -0.67, "I7": -0.72, "I8": -0.69, "I9": -0.67, "I10": -0.64, "I11": -0.65, "I12": -0.69}, "mean_basin_volumes_Å3": {"Er": 15.9, "C": 15.0, "N": 13.9, "I": 47.5}}, "structure": {"cell": {"a": 9.636, "b": 10.258, "c": 16.567, "alpha": 101.33, "beta": 92.92, "gamma": 112.88}, "sites": [["Er", "2i", 0.0195, 0.4315, 0.1795], ["Er", "2i", 0.0502, 0.2519, 0.6912], ["Er", "2i", 0.1426, 0.4521, 0.9804], ["Er", "2i", 0.1617, 0.5426, 0.3861], ["Er", "2i", 0.2188, 0.7591, 0.15], ["Er", "2i", 0.3676, 0.8841, 0.3558], ["Er", "2i", 0.4385, 0.5681, 0.2355], ["C", "2i", 0.1347, 0.6799, 0.2838], ["C", "2i", 0.2569, 0.6374, 0.2656], ["N", "2i", 0.059, 0.5484, 0.0841], ["I", "2i", 0.0444, 0.1402, 0.8509], ["I", "2i", 0.0651, 0.7537, 0.6966], ["I", "2i", 0.1114, 0.3994, 0.5492], ["I", "2i", 0.1592, 0.0297, 0.4126], ["I", "2i", 0.207, 0.8263, 0.9692], ["I", "2i", 0.229, 0.2871, 0.1093], ["I", "2i", 0.2915, 0.5347, 0.8127], ["I", "2i", 0.3232, 0.1509, 0.6625], ["I", "2i", 0.3755, 0.8013, 0.52], ["I", "2i", 0.4084, 0.427, 0.3754], ["I", "2i", 0.4543, 0.0615, 0.2307], ["I", "2i", 0.476, 0.6826, 0.0747]], "relaxed_in": "r²SCAN+rVV10", "starting_structure": "a measured one from the Crystallography Open Database"}, "ground_state": {"method": "r²SCAN+rVV10", "program": "our DFT code", "energy_above_hull_meV_per_atom": 0, "magnetic_order_without_4f_moments": "none"}, "run_times": {"this_property": ["Our DFT code, r²SCAN+rVV10 single point with Bader charges (44 atoms, 32 k-points): 95 s on 16 vCPUs (AMD EPYC)."]}}